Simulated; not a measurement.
{"formula": "CsCuC2", "space_group": "P4_2/mmc", "property": "effective masses", "method": {"name": "r²SCAN without spin–orbit coupling or phonons, as the bare bands' conductivity masses, averaged over each edge's carriers at 300 K", "program": "Our DFT code and BoltzTraP2 26.3.1", "known_error": "In our tests against HSE06 with spin–orbit coupling, r²SCAN's mean masses were 8% off for the electrons of 12 semiconductors and 13% off for the holes of nine, which were mostly too light."}, "notes": ["A carrier's mass is the harmonic mean over directions.", "The distance to the next band is the least at one k-point, among the states within 0.1 eV of the edge.", "The remaining notes are on the crystal's structure and ground state.", "In an intermetallic compound, boride, carbide or silicide of a transition metal, the gap in r²SCAN can be too wide as well as too narrow."], "structure": {"cell": {"a": 4.906, "c": 9.311}, "sites": [["Cs", "2e", 0, 0, 0.25], ["Cu", "2b", 0.5, 0.5, 0], ["C", "4k", 0.1271, 0.5, 0.5]], "relaxed_in": "r²SCAN", "starting_structure": "a calculated one from the Materials Cloud three-dimensional crystals database, as copied in the data set Massive Atomic Diversity"}, "values": {"electron_mass_mₑ": 0.48, "electron_masses_by_direction_mₑ": {"in the ab plane": 0.47, "along c": 0.49}, "electron_density_of_states_mass_mₑ": 0.46, "effective_density_of_conduction_states_at_300_K_per_cm3": 7.9e+18, "conduction_bottom_at": "M", "distance_to_the_next_conduction_band_eV": 0.25, "hole_mass_mₑ": 1.3, "hole_masses_by_direction_mₑ": {"in the ab plane": 0.96, "along c": 6.5}, "hole_density_of_states_mass_mₑ": 2.1, "effective_density_of_valence_states_at_300_K_per_cm3": 7.8e+19, "valence_top_at": "M", "distance_to_the_next_valence_band_eV": 0.0}, "ground_state": {"method": "r²SCAN", "program": "our DFT code", "energy_above_hull_meV_per_atom": 265, "magnetic_order": "none"}, "repeats": [{"of": "a calculation of effective masses", "report": ["Carrier masses, on the structure that our DFT code relaxed, by BoltzTraP2 on VASP's bands in r²SCAN without spin–orbit coupling, whose gap is 1.82 eV. They are averaged over the carriers in all of a band edge's valleys at 300 K, with one relaxation time.", "Electrons, whose edge lies at M: 0.47 mₑ in the ab plane and 0.49 along c, with a harmonic mean of 0.48. Their density-of-states mass, with all bands and valleys, is 0.47 mₑ. At the edge's own wavevector, the next band lies 0.34 eV higher. Among the states within 0.1 eV of the edge, that vertical distance falls to about 0.25 eV.", "Holes, whose edge lies at M: 0.97 mₑ in the ab plane and 6.36 along c, with a harmonic mean of 1.35. Their density-of-states mass, with all bands and valleys, is 2.12 mₑ. At the edge's own wavevector, the next band lies 0.08 eV lower. Among the states within 0.1 eV of the edge, that vertical distance falls to zero.", "Each run chooses its own uniform k-mesh, which here has 216 points, so part of any difference from another run may be the mesh's."], "run_times": {"this_calculation": ["BoltzTraP2, band interpolation and Boltzmann transport (8 atoms, 7 bands, 524 irreducible k-points): 15 s on 4 vCPUs (AMD EPYC)."]}}], "run_times": {"this_property": ["Our DFT code, r²SCAN single point with band energies, 2 runs (8 atoms, 75 k-points): 9 s (bands at 32 k-points) and 11 s (bands at 110 k-points) on 4 vCPUs (AMD EPYC).", "Our DFT code, r²SCAN single point with band energies, 4 runs (8 atoms, 75 k-points): from 6 s (bands at 162 k-points) to 11 s (bands at 320 k-points) on 16 vCPUs (AMD EPYC), summing to 36 s.", "BoltzTraP2, band interpolation and Boltzmann transport (8 atoms, 7 bands, 524 irreducible k-points): 12 s on 4 vCPUs (AMD EPYC).", "Together these used 12 vCPU-minutes."]}}